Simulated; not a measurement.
{"material": "amorphous As₄₁S₅₉", "family": "infrared chalcogenide glasses", "design": {"base": "As", "second": "S", "second_percent": 59, "third": null, "third_percent": 0, "fourth": null, "fourth_percent": 0}, "nominal_atomic_percent": {"As": 41.0, "S": 59.0}, "method": "One cell of this glass, which learned potentials quenched from the melt and DFT then relaxed. One cell's values scatter about the glass's. The melts were cooled under a load, which was chosen to bring six trial glasses near their measured densities. So fast a quench leaves more disorder than a real glass has, and the composition may really crystallise or unmix. The cells were relaxed in r²SCAN+rVV10 at one k-point, without spin, first by VASP and then more tightly by our DFT code, which moved this cell's atoms by up to 0.39 Å. The density, the neighbours, the spectrum and HSE06's levels are our DFT code's, of the cells as it left them. The moduli, the formation energy and any dielectric constant are VASP's, of the cells as VASP had left them. A cell counts as relaxed if no force is over 0.15 eV/Å. A learned potential proposes how the ions follow a strain or a field, and directions in which it slides are pinned. That can leave one cell's modulus a fifth too high. The moduli are Voigt's averages, an upper bound. Neighbours are counted within 0.4 Å of the sum of their covalent radii but not across four-membered rings, and their means are over the atoms. The mean bond length averages each kind of bond's median. The formation energy is from the elements' crystals and molecules, whose runs had their own cutoff and k-meshes, with no correction. The electrons' responses are plain r²SCAN's. The spectrum is our DFT code's, of independent electrons on a 2×2×2 mesh, with the empty bands raised by HSE06's shift. Tauc's line is fitted where α is 100,000 to 400,000 per cm. The index is at 1550 nm, from that spectrum alone. The index leaves out the defects' absorption, below the Tauc gap or under 0.25 eV in r²SCAN. From that cut up to the foot of the range of Tauc's fit, or to 0.2 eV above the cut if that is higher, ε₂ is capped by a curve of Tauc's form, (1 − cut/E)², which is scaled to meet the spectrum there, so that ε₂ falls to zero with no step. That shape is a choice. The cut, and the share of ε₂ that the cap keeps, are the whole glass's. A nearly gapless cell's index can be a fifth from the others'.", "check_against_measurements": {"summary": "Against measurements on chalcogenide films and glasses, this method's mean error, and its root-mean-square error in a change, were: density 3% low and 4% (32 cases, and 1 with no value); Young's modulus 14% low and 20% (32 cases); index 7% high and 11% (18 cases); dielectric constant κ 4% high and 24% (8 cases, and 2 with no value); Tauc gap 22% low and 29% (27 cases). Over amorphous materials of all sorts, they were 1% high and 2% for 50 bond lengths, and 1% high and 13% for 53 coordination numbers. Between like materials the Tauc gap did no better than predicting no change. There were too few cases to judge dielectric constant κ. No formation energy or thermal conductivity was compared. The check didn't have the cap on the spectrum, or our DFT code's relaxation, spectra and levels, so the errors with those are untested.", "properties": {"density": {"bar": "met", "least_change_taken_as_resolved": "10%"}, "Young's modulus": {"bar": "missed, with an error in a change of 20%, against a bar of 13% and 44% for predicting no change", "least_change_taken_as_resolved": "22%"}, "refractive index": {"bar": "missed, with an error in a change of 11%, against a bar of 3.5% and 22% for predicting no change", "least_change_taken_as_resolved": "13%"}, "mean bond length": {"bar": "missed, with an error in a change of 2.7% among films, against a bar of 2% and 22% for predicting no change", "least_change_taken_as_resolved": "4%"}, "mean coordination number": {"bar": "missed, with an error in a change of 13% (15% among films), against a bar of 10% and 69% for predicting no change", "least_change_taken_as_resolved": "17%"}}, "failed": {"Tauc gap, between like materials": "an error in a change of 29%, against a bar of 9% and 24% for predicting no change"}}, "atoms_in_the_cell": {"As": 40, "S": 58}, "density_g_per_cm3": 3.095, "youngs_modulus_gpa": null, "mean_coordination": 2.429, "mean_bond_length_angstrom": 2.291, "formation_energy_ev_per_atom": -0.057, "refractive_index": 2.439, "tauc_gap_ev": 2.182, "bulk_modulus_gpa": null, "shear_modulus_gpa": null, "hse06_gap_between_levels_at_gamma_ev": 0.816, "failures": ["It gave no response to a field. As VASP had left it, its gap in r²SCAN is under 0.25 eV, which is too narrow for a finite field."], "structure_from_the_learned_potential": {"cubic_cell_side_angstrom": 13.662, "positions_angstrom": {"As": [[0.831, 0.194, 6.246], [1.674, 10.472, 9.395], [10.804, 12.26, 7.99], [10.744, 5.682, 11.445], [12.843, 13.497, 3.537], [9.859, 13.284, 1.956], [7.18, 1.563, 0.957], [0.157, 4.35, 10.005], [6.129, 11.244, 11.49], [3.643, 7.092, 10.648], [7.844, 9.524, 9.17], [3.198, 2.616, 11.131], [0.527, 7.433, 5.956], [12.394, 1.834, 11.91], [3.383, 7.352, 1.68], [8.623, 13.155, 10.347], [0.716, 4.69, 4.329], [8.964, 2.999, 5.98], [0.537, 1.264, 0.652], [3.938, 3.974, 2.882], [11.018, 2.096, 8.668], [11.881, 9.735, 6.208], [0.206, 8.041, 11.064], [9.954, 10.778, 1.463], [6.9, 11.621, 2.408], [8.966, 2.696, 11.62], [9.74, 7.567, 7.264], [6.318, 11.142, 5.338], [12.987, 10.235, 0.71], [11.62, 7.13, 2.117], [3.285, 9.065, 4.749], [9.674, 4.772, 4.345], [3.631, 0.085, 8.815], [7.886, 7.559, 11.925], [10.28, 4.47, 0.879], [3.525, 1.03, 0.577], [4.256, 1.417, 6.191], [4.968, 4.154, 10.159], [6.182, 5.236, 5.365], [4.691, 9.954, 0.598]], "S": [[11.176, 11.045, 13.252], [4.633, 7.68, 3.552], [11.301, 0.61, 6.996], [5.179, 7.761, 0.321], [8.559, 12.483, 8.17], [0.574, 10.232, 11.485], [1.229, 8.17, 9.041], [4.767, 9.795, 6.288], [10.64, 3.841, 7.209], [13.291, 2.368, 8.971], [8.835, 4.721, 10.601], [7.938, 1.682, 9.897], [3.718, 3.057, 13.29], [10.781, 13.248, 10.587], [0.302, 11.495, 8.127], [13.46, 3.871, 12.175], [0.728, 6.943, 3.714], [3.521, 5.472, 9.03], [7.45, 9.907, 3.79], [5.823, 10.608, 9.332], [5.553, 0.072, 0.298], [12.323, 5.004, 1.711], [8.715, 0.15, 0.046], [11.942, 1.691, 0.508], [4.386, 0.702, 10.865], [7.186, 3.159, 12.972], [5.566, 0.215, 7.616], [5.071, 12.065, 3.648], [12.017, 5.689, 9.557], [1.855, 6.733, 12.021], [11.206, 9.01, 8.273], [5.967, 3.597, 3.775], [12.863, 7.966, 0.411], [10.668, 8.0, 5.258], [6.996, 7.52, 9.876], [2.981, 2.122, 7.97], [7.989, 6.246, 4.469], [4.95, 5.629, 11.868], [8.132, 13.302, 3.383], [0.208, 5.239, 6.471], [2.941, 13.336, 5.569], [3.49, 1.73, 2.717], [0.647, 13.01, 1.836], [11.81, 10.455, 2.725], [10.412, 11.385, 5.837], [7.824, 8.869, 7.03], [10.075, 7.838, 11.251], [0.508, 0.425, 12.209], [7.668, 9.824, 12.472], [2.726, 7.62, 6.403], [9.285, 3.387, 2.597], [0.128, 1.641, 4.538], [0.151, 12.088, 4.998], [2.603, 9.476, 1.337], [7.172, 4.01, 6.955], [4.082, 10.492, 12.164], [9.577, 6.612, 1.174], [2.883, 4.243, 4.881]]}}, "structure_relaxed_by_dft": {"cubic_cell_side_angstrom": 13.761, "positions_angstrom": {"As": [[0.758, 0.223, 6.52], [1.119, 10.339, 9.257], [11.064, 12.45, 7.986], [10.784, 5.492, 11.383], [13.024, 0.564, 3.703], [9.904, 13.486, 2.085], [7.163, 1.603, 0.923], [0.219, 4.324, 10.001], [6.35, 11.072, 11.721], [3.423, 7.079, 10.567], [7.918, 9.276, 9.226], [3.25, 2.564, 11.261], [0.378, 7.5, 5.614], [12.52, 1.837, 12.02], [3.655, 7.315, 1.964], [9.23, 12.88, 10.659], [1.093, 4.814, 3.982], [9.097, 3.183, 5.958], [0.566, 1.445, 0.662], [4.472, 3.885, 3.026], [11.175, 2.246, 8.657], [11.704, 9.731, 6.055], [13.68, 8.021, 11.138], [9.917, 10.999, 1.613], [6.906, 11.931, 2.657], [9.121, 2.495, 11.785], [9.584, 7.491, 6.901], [6.297, 11.354, 5.628], [12.974, 10.567, 0.778], [11.778, 7.322, 2.058], [3.271, 9.361, 4.833], [9.687, 4.975, 4.27], [3.826, 0.037, 8.98], [7.887, 7.392, 11.957], [10.349, 4.682, 0.836], [3.537, 1.155, 0.654], [4.053, 1.19, 6.231], [4.863, 4.211, 10.209], [6.294, 5.182, 5.657], [4.866, 9.824, 0.635]], "S": [[11.102, 11.307, 13.455], [4.782, 8.041, 3.815], [11.267, 0.69, 7.001], [5.498, 7.645, 0.641], [8.909, 12.108, 8.514], [0.559, 10.25, 11.432], [0.768, 8.126, 9.0], [4.68, 10.021, 6.48], [11.029, 3.785, 6.96], [13.438, 2.35, 8.976], [9.002, 4.379, 10.483], [8.319, 1.157, 10.131], [3.857, 3.135, 13.397], [11.437, 13.027, 10.255], [13.4, 11.5, 7.982], [13.6, 3.847, 12.174], [0.916, 7.095, 3.426], [3.416, 5.439, 8.965], [7.523, 10.235, 4.026], [6.193, 10.794, 9.456], [5.508, 0.093, 0.407], [12.431, 5.191, 1.611], [8.713, 0.146, 0.14], [12.061, 1.914, 0.504], [4.607, 0.743, 10.983], [7.225, 3.046, 12.886], [5.652, 0.316, 7.597], [5.108, 12.382, 3.942], [12.173, 5.682, 9.578], [1.592, 6.714, 11.948], [11.099, 8.776, 8.03], [6.131, 3.236, 4.449], [12.972, 8.315, 0.368], [10.348, 8.274, 4.927], [6.78, 7.465, 10.011], [2.935, 1.983, 8.104], [7.845, 6.263, 4.364], [4.727, 5.741, 11.893], [8.198, 13.659, 3.516], [0.271, 5.259, 6.046], [2.76, 13.079, 5.966], [3.483, 1.863, 2.805], [0.639, 13.463, 2.09], [11.849, 10.676, 2.789], [10.291, 11.483, 5.938], [7.628, 8.755, 7.056], [10.012, 7.593, 11.071], [0.469, 0.364, 12.423], [7.936, 9.657, 12.521], [2.445, 7.952, 6.432], [9.345, 3.552, 2.552], [0.538, 1.945, 4.981], [13.42, 12.587, 5.08], [2.741, 9.276, 1.245], [7.642, 4.378, 7.232], [4.378, 10.065, 12.197], [9.679, 6.834, 1.21], [3.193, 4.588, 4.789]]}}, "structure_as_vasp_had_left_it": {"cubic_cell_side_angstrom": 13.696, "positions_angstrom": {"As": [[0.84, 0.244, 6.453], [1.36, 10.254, 9.314], [10.972, 12.357, 7.905], [10.732, 5.499, 11.287], [12.841, 0.419, 3.737], [9.872, 13.404, 2.001], [7.121, 1.554, 0.901], [0.201, 4.32, 9.875], [6.275, 11.105, 11.667], [3.578, 7.009, 10.673], [7.867, 9.358, 9.226], [3.262, 2.494, 11.181], [0.457, 7.499, 5.873], [12.438, 1.879, 11.904], [3.431, 7.382, 1.875], [9.082, 12.858, 10.512], [0.935, 4.851, 4.118], [9.004, 3.144, 5.876], [0.475, 1.44, 0.677], [4.219, 3.925, 2.923], [11.077, 2.202, 8.572], [11.737, 9.706, 6.122], [0.096, 7.907, 11.178], [9.902, 10.901, 1.59], [6.928, 11.763, 2.561], [9.037, 2.526, 11.685], [9.653, 7.509, 7.152], [6.313, 11.292, 5.538], [12.953, 10.483, 0.757], [11.686, 7.282, 2.06], [3.267, 9.265, 4.852], [9.65, 4.939, 4.213], [3.763, 13.684, 8.866], [7.855, 7.362, 11.897], [10.281, 4.665, 0.779], [3.468, 1.042, 0.668], [4.168, 1.32, 6.215], [4.962, 4.108, 10.19], [6.226, 5.24, 5.475], [4.739, 9.882, 0.631]], "S": [[11.058, 11.119, 13.346], [4.716, 7.998, 3.675], [11.191, 0.663, 6.909], [5.21, 7.664, 0.465], [8.778, 12.155, 8.338], [0.541, 10.142, 11.458], [1.033, 7.999, 9.085], [4.743, 9.95, 6.433], [10.883, 3.799, 6.934], [13.352, 2.326, 8.895], [8.901, 4.43, 10.417], [8.178, 1.229, 10.036], [3.775, 3.02, 13.342], [11.287, 13.029, 10.207], [0.01, 11.34, 7.992], [13.57, 3.867, 12.058], [0.801, 7.143, 3.631], [3.503, 5.396, 9.035], [7.569, 10.117, 3.99], [6.034, 10.739, 9.422], [5.465, 0.034, 0.39], [12.347, 5.151, 1.608], [8.657, 0.108, 0.066], [11.928, 1.94, 0.447], [4.473, 0.578, 10.94], [7.154, 3.04, 12.832], [5.658, 0.289, 7.601], [5.108, 12.211, 3.809], [12.081, 5.665, 9.464], [1.779, 6.64, 12.064], [11.125, 8.937, 8.174], [6.062, 3.389, 4.135], [12.999, 8.217, 0.434], [10.51, 8.055, 5.131], [6.814, 7.449, 9.921], [2.962, 2.007, 8.065], [7.889, 6.32, 4.352], [4.892, 5.581, 11.915], [8.16, 13.53, 3.432], [0.265, 5.254, 6.246], [2.855, 13.201, 5.738], [3.425, 1.802, 2.798], [0.503, 13.354, 2.055], [11.826, 10.605, 2.778], [10.273, 11.383, 5.791], [7.719, 8.797, 7.052], [9.998, 7.626, 11.05], [0.431, 0.392, 12.349], [7.769, 9.611, 12.533], [2.621, 7.802, 6.475], [9.243, 3.552, 2.478], [0.373, 1.922, 4.918], [13.475, 12.429, 5.101], [2.605, 9.425, 1.29], [7.462, 4.308, 7.079], [4.222, 10.278, 12.164], [9.619, 6.827, 1.132], [3.071, 4.506, 4.807]]}}, "notes_on_the_results": {"why_null": "Values of youngs_modulus_gpa, bulk_modulus_gpa and shear_modulus_gpa that aren't known to be sound are left out."}, "run_times": ["melt and quench on a learned NEP in LAMMPS, and an anneal on PET-MAD-S 1.6, 6 runs (98 to 102 atoms): 1,375 to 1,909 s each on 4 vCPUs (AMD EPYC).", "r²SCAN+rVV10 relaxation in our DFT code, 6 runs (98 to 102 atoms): 42 to 109 s each on 8 vCPUs (AMD EPYC).", "r²SCAN optical spectrum and HSE06 levels in our DFT code, 6 runs (98 to 102 atoms): 67 to 159 s each on 16 vCPUs (AMD EPYC, Intel Xeon)."]}